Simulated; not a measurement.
{"formula": "YAuSe2", "space_group": "Pc", "property": "refractive index and optical absorption", "method": {"name": "r²SCAN by independent particles, moved to HSE06's gap, without excitons, local fields, phonons or spin–orbit coupling", "program": "dft", "known_error": "In our tests on 54 crystals with direct gaps over 1.2 eV, it missed the refractive index measured below the gap by 3% on average, while Abbe numbers were about a quarter too high, and absorption near the edge was often only half the measured."}, "notes": ["If p, d or f levels of Au form a band edge, spin–orbit coupling mixes them, which can brighten a weak or forbidden transition, though not one that parity forbids, and can shrink the spread between polarisations.", "The onsets share the error of HSE06's gap. In our tests on 150 semiconductors to which it gave 1 to 4 eV, HSE06 missed the measured gap by 0.3 eV on average, and was up to about 1 eV too narrow in ionic ones.", "Coordinates of k are in the reciprocal axes of the conventional cell."], "caution": "Some of these results are doubtful; see the notes after them.", "structure": {"cell": {"a": 6.512, "b": 3.968, "c": 7.644, "beta": 106.91}, "sites": [["Y", "2a", 0, 0.0013, 0], ["Au", "2a", 0.3832, 0.4996, 0.5955], ["Se", "2a", 0.3682, 0.0952, 0.3416], ["Se", "2a", 0.8405, 0.4923, 0.7105]], "relaxed_in": "r²SCAN", "starting_structure": "a calculated one from the Alexandria database"}, "values": {"refractive_index_at_long_wavelengths": 3.46, "electronic_permittivity": 12.0, "refractive_index_at_589_nm": 4.25, "refractive_index_at_589_nm_by_polarisation": {"perpendicular to the bc plane": 3.67, "along b": 4.37, "along c": 4.78}, "birefringence_at_long_wavelengths": 0.8, "birefringence_at_589_nm": 1.105, "abbe_number": null, "onset_of_direct_absorption_at_1_per_μm_eV": 1.61, "onset_above_band_gap_eV": 0.52, "onset_of_direct_absorption_at_10_per_μm_eV": 1.68, "direct_absorption_at_589_nm_per_μm": 29, "efficiency_of_an_ideal_solar_cell_0.5_μm_thick_by_direct_absorption_percent": 18.6}, "ground_state": {"method": "r²SCAN", "program": "dft", "energy_above_hull_meV_per_atom": 104, "magnetic_order": "none"}, "notes_on_the_results": {"notes": ["Every transition is moved up by 0.43 eV, which makes the least direct gap 1.48 eV, as in HSE06. The band gap in HSE06 is 1.09 eV, and without phonons nothing is absorbed between the two.", "The transition across r²SCAN's least direct gap, at a point near k = (0.41, 0.5, 0.34), is weak: its Kane energy 2|p|²/m is 0.02 eV, as a mean over polarisations. The first transition at that point whose mean Kane energy is 1 eV or more lies 0.21 eV higher.", "Some polarisation reaches 1 per μm at 1.60 eV, and at 1.88 eV all of them do, a spread of 0.28 eV. The first polarisation lies at 4° from c and the last perpendicular to the bc plane, 87° apart.", "Up to 8 eV, the mean ε₂, smoothed by 0.1 eV, has peaks of 12 at 2.2 eV, 14 at 3.1 eV, 10 at 4.1 eV and 11 at 5.0 eV.", "Light of 589 nm lies above the direct gap, so the index there is the real part of a complex one, which we haven't tested and which can change fast with the wavelength. The mean index doesn't rise from 656 nm to 486, where it is 4.47 and 3.48, so it has no Abbe number.", "Sunlight (AM1.5G) offers 44.4 mA/cm² above the band gap of 1.09 eV, of which a film 500 nm thick on a mirror, with no reflection at its front, absorbs 25.8 by direct transitions. With only the radiative loss of a perfect absorber with that gap, a film's efficiency would be 18.6%. With so indirect a gap a real film also absorbs with a phonon's help, as silicon does, and could be far more efficient.", "Spin–orbit coupling, which is left out, narrows the least direct gap by 0.09 eV, and may move the onsets by as much.", "The remaining notes are on the crystal's structure and ground state.", "Another structure of this formula, one built by analogy with a form of YAgSe₂, in space group Pnma, lies 47 meV per atom below the crystal.", "At its size, the gap in r²SCAN is typically 20 to 40% too narrow, by our tests, and can be under half the real one."]}, "run_times": {"this_property": ["HSE06 single point with band energies (8 atoms, 80 k-points, bands at 9 k-points): 73 s on 16 vCPUs (Intel Xeon).", "r²SCAN single point with independent-particle optics (8 atoms, 180 k-points, 108 bands, k·p interpolation between the k-points): 2.6 min on 4 vCPUs (Intel Xeon).", "r²SCAN single point with independent-particle optics (8 atoms, 180 k-points, 1 k-point for the optics, 23 empty bands): 38 s on 4 vCPUs (AMD EPYC).", "Together these used 32 vCPU-minutes."]}}